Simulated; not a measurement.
{"step": "Si(CH3)2(CHCH2)* → Si(CH3)(CHCH2)* + CH3*", "face": "θ-CuAl₂(101)", "about": "Part of a network of reactions for the thermal atomic layer deposition of CuAl2 on itself. The slab was cut from the crystal at rev-vdW-DF2's lattice (a = 6.044, c = 4.870 Å), and is 6.3 Å thick, with its lowest 42% of atoms held and Al and Cu outermost. In rev-vdW-DF2 its surface energy is 20% above that of the lowest face that was tried, (001), at chemical potentials midway between those of the film's equilibria with its two neighbouring solids. In rev-vdW-DF2's tests of this slab with Cl, CO and an adatom, a finer k-mesh than the energies' moved an energy of adsorption by up to 0.03 eV (2.5%), a wider cell (where the site was the same) by 0.01 eV (1.1%), and more held layers by 0.11 eV (10.4%), where the percentages are of those energies' mean size. By rev-vdW-DF2's static energies this ending would take up more Al even at the film's Al-poor limit, so a lone fragment here binds to a face that would probably be partly covered. The film is taken to be this form of the crystal, though it may grow in another, or be amorphous.", "method": "Plane-wave PAW DFT in our DFT code. rev-vdW-DF2 made the structures and vibrations, from starts that learned potentials proposed, and r²SCAN+rVV10, optB88-vdW and RPBE are single points on those structures. optB88-vdW is close kin to rev-vdW-DF2, so their agreement shows little, and RPBE has no dispersion, so it binds large fragments too weakly. A star marks what is adsorbed. Each fragment is alone in its cell on a clean face, where a film that grows is crowded and rough. Energies are electronic, with no zero-point energy unless they say so. The slab is Al48Cu24, with its lowest 30 atoms held, in a cell of 1.41 nm² by 22.5 Å, with a dipole correction. Its k-mesh is 2×2 shifted for structures and 3×3 shifted for energies, which are extrapolated from a Gaussian smearing of 0.2 eV. Each energy had a search for lower electronic states. rev-vdW-DF2's also tested for a magnet, and the other methods have spin only where it found one. Wavenumbers are with the slab held still, so by the reduced mass the stretch of a bond to one of its atoms is too low, by up to about half where that atom is much the lighter. Reactants and products are each at their lowest found, and apart, from runs that aren't among those timed here. Atoms count as bonded within 1.22 times the sum of their covalent radii plus 0.1 Å, and hollows of different stacking aren't told apart.", "search": "The learned potential PET-MAD began 18 scans and 40 guesses with the bonds half made, and refined the lowest, which it also tried at 24 other places. Another learned potential climbed from 32 copies of the lowest tops. DFT tried 3 of the lowest paths, and a lower one may exist. Moves between sites and conformers are taken to be faster than the step. One calculator jumped between all these structures, which is the likely cause of any warning on its trajectory's energy.", "known_errors": ["Against 15 barriers of small molecules on Ru, Rh, Ir and NiAl, derived from measurements (three are those of functionals that match molecular beams, one of them RPBE), the mean absolute error was 0.41 eV (46% of the mean size) in rev-vdW-DF2, 0.50 (55%) in r²SCAN+rVV10, 0.35 (39%) in optB88-vdW and 0.16 (18%) in RPBE. On average rev-vdW-DF2 put the 7 from the gas 0.56 eV (77%) too low, the 5 splittings on the surface 0.29 eV (31%) too low and the 3 recombinations 0.28 eV (22%) too high. In rev-vdW-DF2, 29 differences between them of over 0.2 eV (0.87 on average) were 58% off, and 86% had the right sign. So rev-vdW-DF2 missed our pass mark (0.2 eV and 25%, with differences under 50% off and 85% right in sign). RPBE met it. Trends between faces are barely tested. No measured case had a halogen, a precursor or a large ligand, or was on Mo or a silicide.", "A random 162 steps were searched again on PET-MAD alone, about three times as hard and from another seed. In rev-vdW-DF2 its top was over 0.1 eV lower (about 14% of a typical barrier) in 24, and that much higher in 11. Only 10 of the lower ones were converged saddles that lead to the products, and those were at most 0.5 eV lower.", "As a test of the program alone, VASP made r²SCAN+rVV10 single points on the same structures for 1099 steps of smaller fragments without spin. Its barriers differed from our DFT code's by a mean 0.004 eV (0.6% of their mean size), and by at most 0.03."], "outcome": "The top is a saddle that was converged on DFT's forces, with a negative curvature along its mode. DFT relaxations from its two sides gave the structures before and after it. Those could stop at 0.05 eV/Å, so either may be a shelf and no true minimum.", "top_above_the_reactants_eV": {"rev-vdW-DF2": 0.92, "r²SCAN+rVV10": 0.95, "optB88-vdW": 0.97, "RPBE": 0.98, "range": "0.06 eV, 6% of their mean size (0.05 eV without RPBE)"}, "reaction_energy_eV": {"rev-vdW-DF2": 0.37, "r²SCAN+rVV10": 0.26, "optB88-vdW": 0.43, "RPBE": 0.39, "range": "0.17 eV, 47% of their mean size (0.17 eV without RPBE)", "signs": "agree"}, "rates": {"about": "By transition-state theory, at kT/h over the highest in free energy of the top and the two sides, with no tunnelling, diffusion or count of equivalent paths. Where two fragments meet, a constant is per site, and is to be multiplied by both coverages. The adsorbate's atoms vibrate harmonically on a rigid slab, with imaginary modes and those under 50 cm⁻¹ raised to that, which understates the entropy of what is loosely bound.", "°C": [200, 300, 400], "forward": {"rev-vdW-DF2_zero_point_change_to_the_top_eV": -0.06, "rev-vdW-DF2_prefactor_over_the_top_at_300_°C_per_s": "4.8e+12", "log10_rate_constant_per_s": {"rev-vdW-DF2": [3.5, 5.1, 6.3], "r²SCAN+rVV10": [3.1, 4.8, 6.0], "optB88-vdW": [2.9, 4.7, 5.9], "RPBE": [2.9, 4.6, 5.9], "range": [0.6, 0.5, 0.4], "range_without_RPBE": [0.6, 0.4, 0.4]}}, "backward": {"rev-vdW-DF2_zero_point_change_to_the_top_eV": 0.0, "rev-vdW-DF2_prefactor_over_the_top_at_300_°C_per_s": "2.5e+12", "log10_rate_constant_per_s": {"rev-vdW-DF2": [6.5, 7.6, 8.3], "r²SCAN+rVV10": [5.0, 6.3, 7.2], "optB88-vdW": [6.7, 7.7, 8.4], "RPBE": [6.2, 7.3, 8.0], "range": [1.7, 1.4, 1.2], "range_without_RPBE": [1.7, 1.4, 1.2]}}}, "in_rev-vdW-DF2": {"apart": {"Si(CH3)2(CHCH2)*": "C to 1 Al (×2); Si to 1 Al and 1 Cu", "Si(CH3)(CHCH2)*": "C to 1 Al and 1 Cu; C to 1 Al; Si to 1 Al and 1 Cu", "CH3*": "C to 1 Al"}, "along_the_path": {"before": {"eV_against_the_top_on_the_structures_mesh": -0.92, "parting_Si6–C7_Å": 1.89, "bonded": "C to 1 Al (×2); Si to 1 Al and 1 Cu"}, "top": {"eV_against_the_top_on_the_structures_mesh": 0.0, "parting_Si6–C7_Å": 2.69, "bonded": "C to 1 Al (×3); Si to 2 Al and 1 Cu"}, "after": {"eV_against_the_top_on_the_structures_mesh": -0.09, "parting_Si6–C7_Å": 3.54, "bonded": "C to 1 Al (×3); Si to 2 Al and 1 Cu"}}, "at_the_top": {"bonds_to_the_slab_Å": {"C1–Al(s)": [2.06], "C4–Al(s)": [2.08], "Si6–Cu(s)": [2.21], "Si6–Al(s)": [2.86, 2.96], "C7–Al(s)": [2.05]}, "own_bonds_Å": {"C1–C4": 1.54, "C4–Si6": 1.84, "Si6–C11": 1.88}, "bader_charge_e": -1.62, "bader_charges_e": {"C1": -0.64, "C4": -1.34, "Si6": 1.71, "C7": -0.72, "C11": -0.73}, "work_function_eV": {"clean": 4.6, "with_it": 4.11}, "d_band_centre_of_the_bonded_atoms_when_clean_eV": -3.3, "largest_move_of_a_slab_atom_Å": 0.51, "wavenumbers_cm-1": "124i 73 89 93 129 145 166 195 223 274 293 408 415 471 568 584 606 641 716 742 770 801 907 937 1064 1113 1182 1220 1363 1381 1385 1392 1400 2834 2904 2910 2932 2943 2948 3006 3013 3029", "structure_Å": "C1 0.00 0.00 1.71; H2 -0.61 0.04 2.63; H3 0.38 1.03 1.53; C4 1.14 -1.03 1.74; H5 1.91 -0.87 2.51; Si6 0.19 -2.60 1.65; C7 2.23 -4.33 1.84; H8 3.32 -4.41 1.71; H9 1.88 -5.23 2.37; H10 2.12 -3.48 2.54; C11 -0.54 -3.41 3.19; H12 -0.78 -4.46 3.01; H13 -1.49 -2.89 3.40; H14 0.11 -3.32 4.07; Al(s) -1.21 -0.38 0.09; Al(s) 1.88 -1.03 -0.20; Cu(s) -0.33 -2.83 -0.48; Al(s) 1.59 -4.37 -0.10"}}, "doubts": ["Some of these results are doubtful; see the notes after them."], "notes_on_the_results": {"doubts": ["Si(CH3)(CHCH2)* moves an atom of the slab by 0.9 Å, so it doesn't simply lie on the face as that was cut."]}, "run_times": ["a search for a fragment's poses with the learned potential PET-MAD (86 atoms): 612 s on 16 vCPUs (AMD EPYC).", "a search for a step's saddles with the learned potential PET-MAD, 2 runs (86 atoms): 1,099 to 1,339 s each on 16 vCPUs (AMD EPYC).", "rev-vdW-DF2 search for a saddle and its ends in our DFT code, with the learned potential PET-MAD choosing the steps (86 atoms): 728 s on 16 vCPUs (AMD EPYC).", "rev-vdW-DF2 relaxation of a slab in our DFT code (72 atoms): 53 s on 16 vCPUs (Intel Xeon).", "rev-vdW-DF2 single point on a slab in our DFT code, with a search for lower electronic states, 3 runs (72 to 86 atoms): 18 to 351 s each on 16 vCPUs (AMD EPYC, Intel Xeon).", "r²SCAN+rVV10 single point on a slab in our DFT code, with a search for lower electronic states, 2 runs (72 to 86 atoms): 152 to 400 s each on 16 vCPUs (Intel Xeon).", "optB88-vdW single point on a slab in our DFT code, with a search for lower electronic states, 2 runs (72 to 86 atoms): 28 to 107 s each on 16 vCPUs (AMD EPYC, Intel Xeon).", "RPBE single point on a slab in our DFT code, with a search for lower electronic states, 2 runs (72 to 86 atoms): 21 to 117 s each on 16 vCPUs (AMD EPYC, Intel Xeon).", "searches for saddles and their ends with a learned potential, and not DFT (86 atoms): 13 s on one shared H100.", "rev-vdW-DF2 force constants of an adsorbate by finite differences in our DFT code, 3 runs (86 atoms): 275 to 1,013 s each on 16 vCPUs (AMD EPYC, Intel Xeon)."]}